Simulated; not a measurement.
{"formula": "MgSb4Se7", "space_group": "C2/m", "property": "spin–orbit splittings at the band edges", "method": {"name": "r²SCAN with spin–orbit coupling", "program": "dft", "known_error": "In our tests on 11 semiconductors with no atom heavier than tellurium, r²SCAN's split-off energies were typically 5% under the measured ones (in Carrier and Wei, arXiv:cond-mat/0403409), while its gaps are usually too narrow, and its spin splittings have had only one test against measurement (Sakano et al., arXiv:1205.3005)."}, "notes": ["The bands, and so the gap, were made self-consistent with spin–orbit coupling, with no atom moved.", "The crystal has an inversion, which with time reversal keeps every level twofold, so no band's spins are split.", "Coordinates of k are in the reciprocal axes of the conventional cell.", "The remaining notes are on the crystal's structure and ground state.", "Without spin–orbit coupling, a narrow gap in r²SCAN+rVV10 of a compound of Sb, Te, Hg or Tl can be too wide as well as too narrow.", "With spin–orbit coupling a gap in r²SCAN+rVV10 is usually too narrow, so it needn't be nearer the real one than the gap without."], "structure": {"cell": {"a": 13.326, "b": 4.019, "c": 12.478, "beta": 105.13}, "sites": [["Mg", "2a", 0, 0, 0], ["Sb", "4i", 0.1251, 0, 0.4384], ["Sb", "4i", 0.3304, 0, 0.155], ["Se", "2d", 0, 0.5, 0.5], ["Se", "4i", 0.0262, 0, 0.7974], ["Se", "4i", 0.2599, 0, 0.6401], ["Se", "4i", 0.3503, 0, 0.9516]], "relaxed_in": "r²SCAN+rVV10", "starting_structure": "a calculated one, made by putting other elements into a structure from the Materials Project or the Crystallography Open Database and relaxing it with the learned potential PET-OMat"}, "values": {"r²SCAN_gap_without_the_coupling_eV": 0.55, "r²SCAN_gap_with_the_coupling_eV": 0.42, "valence_top_at": "zone-boundary point k = (1, 0, 0)", "conduction_bottom_at": "zone-boundary point k = (1, 0, 0)", "valence_spin_splitting_meV": 0, "valence_spin_splitting_coefficient_α_eV_Å": 0, "conduction_spin_splitting_meV": 0, "conduction_spin_splitting_coefficient_α_eV_Å": 0}, "ground_state": {"method": "r²SCAN+rVV10", "program": "dft", "energy_above_hull_meV_per_atom": 13, "magnetic_order": "none"}, "notes_on_the_results": {"notes": ["Without the coupling, neither edge is a threefold level that lies clear of the other bands, so no split-off energy is given."]}, "run_times": {"this_property": ["r²SCAN single point, 2 runs (12 atoms): 9 s (36 k-points) and 19 s (120 k-points) on 4 vCPUs (AMD EPYC).", "r²SCAN single point with band energies, 2 runs (12 atoms, 80 k-points): 9 s (bands at 29 k-points) and 18 s (bands at 139 k-points) on 16 vCPUs (AMD EPYC).", "r²SCAN single point with band energies (12 atoms, 80 k-points, bands at 15 k-points): 17 s on 4 vCPUs (AMD EPYC).", "r²SCAN+SOC single point with band energies (12 atoms, 60 k-points, with a search for the band edges over many further k-points): 22 s on 16 vCPUs (AMD EPYC).", "Together these used 16 vCPU-minutes."]}}